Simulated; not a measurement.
{"formula": "CuGa6", "space_group": "Cmcm", "property": "relaxed structure and formation energy", "method": {"name": "r²SCAN", "program": "dft", "known_error": "On alloys and other crystals with few anions or none in our tests, it missed measured formation enthalpies by 0.05 eV per atom and volumes by 1.5% on average. Its competing phases and elements may have used any of our builds. Put on one zero, their energies agreed within 0.13 meV per atom in nine of ten, but about one magnetic run in fifty ended in another state."}, "notes": ["A learned potential took the relaxation's first steps, and DFT finished it. No distortion of lower symmetry was looked for, except any that an order of spins or orbitals brings, so the crystal may be unstable against one.", "The hull is built from a list of measured and predicted phases of these elements, in the same method. Most of those were relaxed by a learned potential and then loosely by DFT, which in a few left the potential's cell as it was.", "In our tests the cohesive energies of 22 transition metals missed by 0.4 eV per atom on average, and a compound carries its elements' errors in proportion.", "The states at the Fermi level are averaged over about 0.1 eV.", "A label such as Ga1 counts that element's sites, in the structure's order.", "The formation energy is relative to fcc Cu and α-Ga.", "Our list of phases has no other structure of this formula, so none was compared."], "caution": "Some of these results are doubtful; see the notes after them.", "values": {"formation_energy_eV_per_atom": 0.043, "energy_above_hull_meV_per_atom": 86, "cohesive_energy_eV_per_atom": 2.95, "band_gap_eV": 0.0, "states_at_fermi_level_per_eV_per_atom": 0.35, "unenhanced_sommerfeld_coefficient_mJ_per_K2_per_mol_of_atoms": 0.82, "density_g_per_cm3": 6.69, "volume_Å3_per_atom": 17.08, "magnetic_order": "none", "dimensions_of_bonding": 3, "is_polar": false, "nearest_neighbours_Å": {"Cu–Ga": 2.53}, "neighbours": {"Cu": "10 Ga (8 at 2.53 to 2.58 and 2 at 3.20 Å)", "Ga1": "2 Cu at 2.58 Å and 9 Ga at 2.69 to 3.10 Å", "Ga2": "1 Cu at 2.55 Å and 9 Ga at 2.71 to 3.04 Å", "Ga3": "2 Cu at 2.53 and 3.20 Å and 9 Ga at 2.69 to 3.14 Å"}, "lowest_mixture_of_other_formulas": [{"formula": "Ga", "share_of_atoms": 0.571}, {"formula": "CuGa2", "space_group": "Fm-3m", "share_of_atoms": 0.429, "formation_energy_eV_per_atom": -0.099, "structure_is_by_analogy": true}], "energy_above_that_mixture_meV_per_atom": 86}, "structure": {"cell": {"a": 7.408, "b": 8.309, "c": 7.769}, "sites": [["Cu", "4c", 0, 0.1125, 0.25], ["Ga", "8e", 0.1907, 0, 0], ["Ga", "8f", 0, 0.3238, 0.0127], ["Ga", "8g", 0.212, 0.7771, 0.25]], "relaxed_in": "r²SCAN", "before_relaxation": {"source": "a calculated one from the Alexandria database", "space_group": "Cmcm", "cell": {"a": 7.724, "b": 8.325, "c": 7.828}, "sites": [["Cu", "4c", 0, 0.1142, 0.25], ["Ga", "8e", 0.1864, 0, 0], ["Ga", "8f", 0, 0.33, 0.0148], ["Ga", "8g", 0.2105, 0.7682, 0.25]]}}, "notes_on_the_results": {"notes": ["In a separate calculation of its elastic constants at 0 K, a strain lowered the structure's energy, so it came out mechanically unstable. These values are for it undistorted.", "The CuGa₂ in the mixture lies 21 meV per atom below a measured form, which is in space group P4/mmm (COD 1524302).", "No moments survive from a start with parallel spins."]}, "run_times": {"relaxation_and_ground_state": ["The learned potential PET-MAD, first guess at the structure, which DFT may not use (14 atoms): 14 s on 4 vCPUs (AMD EPYC).", "r²SCAN single point, 2 runs (14 atoms): 16 s (36 k-points, spin-polarised) and 18 s (150 k-points, light settings) on 4 vCPUs (AMD EPYC).", "r²SCAN single point, 2 runs (14 atoms): 9 s (150 k-points, spin-polarised, light settings) and 12 s (392 k-points) on 16 vCPUs (AMD EPYC).", "r²SCAN relaxation, 2 runs (14 atoms, 7 steps): 16 s (150 k-points) and 21 s (392 k-points) on 16 vCPUs (AMD EPYC).", "r²SCAN single point with band energies (14 atoms, 192 k-points, bands at 154 k-points): 15 s on 16 vCPUs (AMD EPYC).", "Together these used 23 vCPU-minutes."]}}